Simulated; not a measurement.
{"formula": "Mg5Pd2In5", "space_group": "C2/m", "property": "electric field gradients and quadrupole couplings", "method": {"name": "r²SCAN", "program": "dft", "known_error": "In our tests on 74 crystals, 83 quadrupole couplings of various elements lay typically 10% from the measured ones, and within 25% four times in five, though small ones can be far off."}, "notes": ["The gradients are for atoms at rest. Vzz is the tensor's principal value of largest size. A coupling is the size of eQVzz/h, for the isotope's tabulated quadrupole moment Q (Stone, IAEA, INDC(NDS)-0833, 2021). A site's number counts its element's sites in the structure's order.", "Spin–orbit coupling is left out, which can move the gradients at and beside In. In our tests it moved some heavy elements' by next to nothing, and Bi's in Bi₂Se₃ by over half."], "caution": "Some of these results are doubtful; see the notes after them.", "values": {"sites": {"Mg1": {"Vzz_1e21_V_per_m2": 2.27, "asymmetry": 0.46, "isotope": "25Mg", "quadrupole_coupling_size_MHz": 10.9, "highest_NQR_line_MHz": 3.15}, "Mg2": {"Vzz_1e21_V_per_m2": 1.37, "asymmetry": 0.98, "isotope": "25Mg", "quadrupole_coupling_size_MHz": 6.57, "highest_NQR_line_MHz": 1.74}, "Mg3": {"Vzz_1e21_V_per_m2": 0.51, "asymmetry": 0.11, "isotope": "25Mg", "quadrupole_coupling_size_MHz": 2.45, "highest_NQR_line_MHz": 0.734}, "Pd": {"Vzz_1e21_V_per_m2": null}, "In1": {"Vzz_1e21_V_per_m2": -10.0, "asymmetry": 0.43, "Vzz_axis": "towards a neighbouring In", "isotope": "115In", "quadrupole_coupling_size_MHz": 188, "highest_NQR_line_MHz": 30.8}, "In2": {"Vzz_1e21_V_per_m2": 15.6, "asymmetry": 0.05, "Vzz_axis": "at 86° to its shortest bond (to Pd)", "isotope": "115In", "quadrupole_coupling_size_MHz": 290, "highest_NQR_line_MHz": 48.4}, "In3": {"Vzz_1e21_V_per_m2": -10.9, "asymmetry": 0.08, "Vzz_axis": "at 13° to its shortest bond (to Pd)", "isotope": "115In", "quadrupole_coupling_size_MHz": 204, "highest_NQR_line_MHz": 34.0}}}, "structure": {"cell": {"a": 14.16, "b": 4.36, "c": 10.514, "beta": 126.74}, "sites": [["Mg", "2a", 0, 0, 0], ["Mg", "4i", 0.1457, 0, 0.8743], ["Mg", "4i", 0.1628, 0, 0.5024], ["Pd", "4i", 0.3667, 0, 0.9519], ["In", "2d", 0, 0.5, 0.5], ["In", "4i", 0.2539, 0, 0.2376], ["In", "4i", 0.4343, 0, 0.7432]], "relaxed_in": "r²SCAN", "starting_structure": "a calculated one from the Alexandria database"}, "ground_state": {"method": "r²SCAN", "program": "dft", "energy_above_hull_meV_per_atom": 58, "magnetic_order": "none"}, "notes_on_the_results": {"notes": ["In 10²¹ V/m², Vzz comes out as +1.1 (asymmetry 0.07) at Pd. That isn't given as a value, since it changes much with the k-points.", "At In1, a coarser mesh of k-points changes the gradient by 5%.", "By Löwdin's projections, In1's p orbital along the axis of Vzz holds 0.84 electrons, and the two across it 0.86 each on average; In2's p orbital along the axis of Vzz holds 0.79 electrons, and the two across it 0.94 each on average; In3's p orbital along the axis of Vzz holds 1.06 electrons, and the two across it 0.88 each on average. These counts move charge from anions to cations, so they compare only between sites with like neighbours, and to about 0.03 electron. In our tests an imbalance of under 0.2 electron followed the gradient poorly.", "At Mg1, Mg2 and Mg3, a coarser mesh of k-points may change the gradient by up to a quarter, or by 0.04 × 10²¹ V/m² where it is small.", "Where the asymmetry is near 1, Vzz's sign and axis say little."]}, "run_times": {"this_property": ["r²SCAN single point with electric field gradients, 2 runs (12 atoms): 13 s (375 k-points) and 24 s (756 k-points) on 16 vCPUs (AMD EPYC).", "r²SCAN single point (12 atoms, 400 k-points): 23 s on 16 vCPUs (AMD EPYC).", "Together these used 16 vCPU-minutes."]}}